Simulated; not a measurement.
{"formula": "CoGa2TeO6", "space_group": "C2/c", "property": "refractive index and optical absorption", "method": {"name": "r²SCAN+U by independent particles, moved to HSE06's gap, without excitons, local fields, phonons or spin–orbit coupling", "program": "dft", "known_error": "We have no test on magnets, and in our tests on 54 other crystals with direct gaps over 1.2 eV, it missed the refractive index measured below the gap by 3% on average."}, "notes": ["In a magnet one shift for all transitions is crude, and those within an ion's own shell, which colour many such crystals, are missing. If p, d or f levels of Te form a band edge, spin–orbit coupling mixes them, which can brighten a weak or forbidden transition, though not one that parity forbids.", "The onsets share the error of HSE06's gap. In our tests on 44 magnetic insulators of 3d metals, HSE06 missed the measured gap, mostly an edge of absorption, by 0.7 eV on average, and was usually too wide.", "The remaining notes are on the crystal's structure and ground state.", "In our tests on oxides, the gap in r²SCAN with a U missed measured ones by 0.5 eV on average, and was about as often too wide as too narrow.", "r²SCAN+U can choose the wrong magnetic order, or give one to a crystal that really has none."], "values": {"refractive_index_at_long_wavelengths": 2.05, "electronic_permittivity": 4.19, "refractive_index_at_589_nm": 2.1, "refractive_index_at_589_nm_by_polarisation": {"along b": 2.05, "at 23° from a": 2.11, "at 10° from c": 2.16}, "birefringence_at_long_wavelengths": 0.099, "birefringence_at_589_nm": 0.112, "abbe_number": 25, "onset_of_direct_absorption_at_1_per_μm_eV": 4.19, "onset_above_band_gap_eV": 0.15, "onset_of_direct_absorption_at_10_per_μm_eV": 4.28, "direct_absorption_at_589_nm_per_μm": 0, "efficiency_of_an_ideal_solar_cell_0.5_μm_thick_by_direct_absorption_percent": 0.0}, "structure": {"cell": {"a": 10.338, "b": 8.643, "c": 5.548, "beta": 103.12}, "sites": [["Co", "4e", 0, 0.0939, 0.25], ["Ga", "8f", 0.2115, 0.4024, 0.2643], ["Te", "4e", 0, 0.7185, 0.25], ["O", "8f", 0.1001, 0.1083, 0.6425], ["O", "8f", 0.1172, 0.2366, 0.1029], ["O", "8f", 0.1647, 0.4312, 0.558]], "relaxed_in": "r²SCAN+U (U = 2.3 eV on Co)", "starting_structure": "a calculated one from the Alexandria database"}, "ground_state": {"method": "r²SCAN+U", "program": "dft", "energy_above_hull_meV_per_atom": 59, "magnetic_order": "antiferromagnetic"}, "notes_on_the_results": {"notes": ["Every transition is moved up by 0.88 eV, which makes the least direct gap 4.13 eV, as in HSE06. The band gap in HSE06 is 4.04 eV, and without phonons nothing is absorbed between the two.", "The transition across r²SCAN+U's least direct gap is weak: its Kane energy 2|p|²/m is 0.02 eV, as a mean over polarisations. That is summed over the 2 transitions within about 0.03 eV of the lowest. The first transition at that point whose mean Kane energy is 1 eV or more lies 1.29 eV higher.", "The polarisations' onsets lie close together: their spread, from where one reaches 1 per μm to where all do, is 0.04 eV.", "Up to 11 eV, the mean ε₂, smoothed by 0.1 eV, has peaks of 1.7 at 4.4 eV and 5.3 at 6.6 eV."]}, "run_times": {"this_property": ["HSE06 single point with band energies (40 atoms, 12 k-points, bands at 9 k-points, spin-polarised): 2.5 min on 16 vCPUs (AMD EPYC).", "r²SCAN+U single point with independent-particle optics (40 atoms, 90 k-points, 319 bands, k·p interpolation between the k-points, spin-polarised): 3.5 min on 16 vCPUs (AMD EPYC).", "r²SCAN+U single point with independent-particle optics (40 atoms, 90 k-points, 1 k-point for the optics, 80 empty bands, spin-polarised): 3.0 min on 16 vCPUs (AMD EPYC).", "Together these used 2.4 vCPU-hours."]}}